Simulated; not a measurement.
{"formula": "Cr8O21", "space_group": "P-1", "property": "infrared spectrum", "method": {"name": "r²SCAN+U (U = 1 eV on Cr), from the harmonic vibrations at Γ and the Born charges, with those charges from Berry phases, and with the electronic permittivity in HSE06", "program": "dft", "known_error": "In our tests of r²SCAN on 200 measured infrared and Raman lines of 41 crystals, half of the frequencies were within 1.6% and nine in ten within 7%, soft ones worst, but no intensity was compared with a measurement; none of those tests was on a magnet."}, "notes": ["In our tests HSE06's electronic permittivity was 5% below the measured one in MnO, and 7 to 25% below PBEsol+U's in four oxides.", "By symmetry, the optical modes are 42Ag, seen in Raman spectra alone; and 42Au, seen in infrared spectra alone.", "Only a few kinds of bond are examined in naming a mode's motion, so it may also stretch others.", "The lines are at their harmonic, transverse frequencies, and a negative one is imaginary. Stability away from Γ wasn't calculated. Intensities are areas, averaged over directions and for a mole of the formula as it's written. A relative one has the largest as 100, and is null where symmetry forbids the line. Only the main shares of the kinetic energy are given.", "The remaining notes are on the crystal's structure and ground state.", "In our tests on oxides, the gap in r²SCAN with a U missed measured ones by 0.5 eV on average, and was about as often too wide as too narrow.", "r²SCAN+U can choose the wrong magnetic order, or give one to a crystal that really has none."], "caution": "Some of these results are doubtful; see the notes after them.", "structure": {"cell": {"a": 5.343, "b": 6.605, "c": 12.252, "alpha": 74.7, "beta": 89.04, "gamma": 77.05}, "sites": [["Cr", "2i", 0.1344, 0.3856, 0.2449], ["Cr", "2i", 0.2059, 0.166, 0.6012], ["Cr", "2i", 0.2362, 0.763, 0.0246], ["Cr", "2i", 0.3658, 0.6379, 0.5758], ["O", "1a", 0, 0, 0], ["O", "2i", 0.062, 0.7263, 0.4763], ["O", "2i", 0.1528, 0.5826, 0.703], ["O", "2i", 0.1156, 0.5503, 0.1061], ["O", "2i", 0.1485, 0.1429, 0.7288], ["O", "2i", 0.2373, 0.1447, 0.2455], ["O", "2i", 0.3353, 0.931, 0.5791], ["O", "2i", 0.3173, 0.7122, 0.9094], ["O", "2i", 0.3293, 0.4529, 0.3238], ["O", "2i", 0.4145, 0.3395, 0.5582], ["O", "2i", 0.4774, 0.7851, 0.087]], "relaxed_in": "r²SCAN+U (U = 1 eV on Cr)", "starting_structure": "a calculated one from the Materials Project"}, "values": {"infrared_active_lines": 42, "strongest_line_cm-1": 759, "its_intensity_km_per_mol": 8083, "total_intensity_km_per_mol": 26681, "highest_polar_longitudinal_frequency_cm-1": 1097, "lines": [{"frequency_cm-1": -26, "symmetry": "Au", "relative_intensity": 0, "raman_active": false, "kinetic_energy": "O 92%"}, {"frequency_cm-1": 33, "symmetry": "Au", "relative_intensity": 0, "raman_active": false, "kinetic_energy": "O 56%, Cr 44%"}, {"frequency_cm-1": 48, "symmetry": "Au", "relative_intensity": 0, "raman_active": false, "kinetic_energy": "O 60%, Cr 40%"}, {"frequency_cm-1": 48, "symmetry": "Ag", "relative_intensity": null, "raman_active": true, "kinetic_energy": "O 73%, Cr 27%"}, {"frequency_cm-1": 59, "symmetry": "Ag", "relative_intensity": null, "raman_active": true, "kinetic_energy": "O 72%, Cr 28%"}, {"frequency_cm-1": 60, "symmetry": "Au", "relative_intensity": 0, "raman_active": false, "kinetic_energy": "O 72%, Cr 28%"}, {"frequency_cm-1": 82, "symmetry": "Ag", "relative_intensity": null, "raman_active": true, "kinetic_energy": "O 54%, Cr 46%"}, {"frequency_cm-1": 95, "symmetry": "Ag", "relative_intensity": null, "raman_active": true, "kinetic_energy": "O 66%, Cr 34%"}, {"frequency_cm-1": 99, "symmetry": "Au", "relative_intensity": 0, "raman_active": false, "kinetic_energy": "O 80%, Cr 20%"}, {"frequency_cm-1": 102, "symmetry": "Ag", "relative_intensity": null, "raman_active": true, "kinetic_energy": "O 76%, Cr 24%"}, {"frequency_cm-1": 114, "symmetry": "Ag", "relative_intensity": null, "raman_active": true, "kinetic_energy": "O 78%, Cr 22%"}, {"frequency_cm-1": 115, "symmetry": "Au", "relative_intensity": 0, "raman_active": false, "kinetic_energy": "O 75%, Cr 25%"}, {"frequency_cm-1": 121, "symmetry": "Au", "relative_intensity": 0, "raman_active": false, "kinetic_energy": "O 83%, Cr 17%"}, {"frequency_cm-1": 122, "symmetry": "Ag", "relative_intensity": null, "raman_active": true, "kinetic_energy": "O 69%, Cr 31%"}, {"frequency_cm-1": 136, "symmetry": "Au", "relative_intensity": 0, "raman_active": false, "kinetic_energy": "O 87%"}, {"frequency_cm-1": 138, "symmetry": "Ag", "relative_intensity": null, "raman_active": true, "kinetic_energy": "O 81%, Cr 19%"}, {"frequency_cm-1": 150, "symmetry": "Au", "relative_intensity": 0, "raman_active": false, "kinetic_energy": "O 74%, Cr 26%"}, {"frequency_cm-1": 157, "symmetry": "Ag", "relative_intensity": null, "raman_active": true, "kinetic_energy": "O 66%, Cr 34%"}, {"frequency_cm-1": 165, "symmetry": "Ag", "relative_intensity": null, "raman_active": true, "kinetic_energy": "O 67%, Cr 33%"}, {"frequency_cm-1": 177, "symmetry": "Au", "relative_intensity": 0, "raman_active": false, "kinetic_energy": "O 79%, Cr 21%"}, {"frequency_cm-1": 183, "symmetry": "Ag", "relative_intensity": null, "raman_active": true, "kinetic_energy": "O 85%, Cr 15%"}, {"frequency_cm-1": 188, "symmetry": "Au", "relative_intensity": 0, "raman_active": false, "kinetic_energy": "O 85%"}, {"frequency_cm-1": 198, "symmetry": "Ag", "relative_intensity": null, "raman_active": true, "kinetic_energy": "O 69%, Cr 31%"}, {"frequency_cm-1": 215, "symmetry": "Ag", "relative_intensity": null, "raman_active": true, "kinetic_energy": "Cr 50%, O 50%"}, {"frequency_cm-1": 229, "symmetry": "Au", "relative_intensity": 0, "raman_active": false, "kinetic_energy": "O 81%, Cr 19%"}, {"frequency_cm-1": 231, "symmetry": "Ag", "relative_intensity": null, "raman_active": true, "kinetic_energy": "O 82%, Cr 18%"}, {"frequency_cm-1": 235, "symmetry": "Au", "relative_intensity": 2, "raman_active": false, "kinetic_energy": "O 80%, Cr 20%"}, {"frequency_cm-1": 239, "symmetry": "Ag", "relative_intensity": null, "raman_active": true, "kinetic_energy": "O 79%, Cr 21%"}, {"frequency_cm-1": 248, "symmetry": "Au", "relative_intensity": 0, "raman_active": false, "kinetic_energy": "O 58%, Cr 42%"}, {"frequency_cm-1": 259, "symmetry": "Ag", "relative_intensity": null, "raman_active": true, "kinetic_energy": "O 64%, Cr 36%"}, {"frequency_cm-1": 279, "symmetry": "Au", "relative_intensity": 2, "raman_active": false, "kinetic_energy": "O 67%, Cr 33%"}, {"frequency_cm-1": 280, "symmetry": "Ag", "relative_intensity": null, "raman_active": true, "kinetic_energy": "O 59%, Cr 41%"}, {"frequency_cm-1": 302, "symmetry": "Ag", "relative_intensity": null, "raman_active": true, "kinetic_energy": "O 73%, Cr 27%"}, {"frequency_cm-1": 308, "symmetry": "Au", "relative_intensity": 1, "raman_active": false, "kinetic_energy": "O 84%, Cr 16%"}, {"frequency_cm-1": 320, "symmetry": "Ag", "relative_intensity": null, "raman_active": true, "kinetic_energy": "O 52%, Cr 48%"}, {"frequency_cm-1": 323, "symmetry": "Au", "relative_intensity": 3, "raman_active": false, "kinetic_energy": "O 72%, Cr 28%"}, {"frequency_cm-1": 329, "symmetry": "Au", "relative_intensity": 3, "raman_active": false, "kinetic_energy": "O 73%, Cr 27%"}, {"frequency_cm-1": 336, "symmetry": "Au", "relative_intensity": 0, "raman_active": false, "kinetic_energy": "O 89%"}, {"frequency_cm-1": 345, "symmetry": "Au", "relative_intensity": 1, "raman_active": false, "kinetic_energy": "O 67%, Cr 33%"}, {"frequency_cm-1": 349, "symmetry": "Au", "relative_intensity": 3, "raman_active": false, "kinetic_energy": "O 81%, Cr 19%"}, {"frequency_cm-1": 355, "symmetry": "Ag", "relative_intensity": null, "raman_active": true, "kinetic_energy": "O 74%, Cr 26%"}, {"frequency_cm-1": 366, "symmetry": "Ag", "relative_intensity": null, "raman_active": true, "kinetic_energy": "O 81%, Cr 19%"}, {"frequency_cm-1": 369, "symmetry": "Au", "relative_intensity": 2, "raman_active": false, "kinetic_energy": "O 76%, Cr 24%"}, {"frequency_cm-1": 379, "symmetry": "Ag", "relative_intensity": null, "raman_active": true, "kinetic_energy": "O 87%"}, {"frequency_cm-1": 383, "symmetry": "Au", "relative_intensity": 2, "raman_active": false, "kinetic_energy": "O 79%, Cr 21%"}, {"frequency_cm-1": 383, "symmetry": "Ag", "relative_intensity": null, "raman_active": true, "kinetic_energy": "O 81%, Cr 19%"}, {"frequency_cm-1": 388, "symmetry": "Ag", "relative_intensity": null, "raman_active": true, "kinetic_energy": "O 65%, Cr 35%"}, {"frequency_cm-1": 391, "symmetry": "Ag", "relative_intensity": null, "raman_active": true, "kinetic_energy": "O 75%, Cr 25%"}, {"frequency_cm-1": 393, "symmetry": "Au", "relative_intensity": 2, "raman_active": false, "kinetic_energy": "O 74%, Cr 26%"}, {"frequency_cm-1": 398, "symmetry": "Au", "relative_intensity": 1, "raman_active": false, "kinetic_energy": "O 75%, Cr 25%"}, {"frequency_cm-1": 404, "symmetry": "Au", "relative_intensity": 3, "raman_active": false, "kinetic_energy": "O 65%, Cr 35%"}, {"frequency_cm-1": 411, "symmetry": "Ag", "relative_intensity": null, "raman_active": true, "kinetic_energy": "O 60%, Cr 40%"}, {"frequency_cm-1": 413, "symmetry": "Ag", "relative_intensity": null, "raman_active": true, "kinetic_energy": "O 81%, Cr 19%"}, {"frequency_cm-1": 416, "symmetry": "Au", "relative_intensity": 0, "raman_active": false, "kinetic_energy": "O 80%, Cr 20%"}, {"frequency_cm-1": 426, "symmetry": "Ag", "relative_intensity": null, "raman_active": true, "kinetic_energy": "O 72%, Cr 28%"}, {"frequency_cm-1": 431, "symmetry": "Au", "relative_intensity": 4, "raman_active": false, "kinetic_energy": "O 63%, Cr 37%"}, {"frequency_cm-1": 436, "symmetry": "Au", "relative_intensity": 8, "raman_active": false, "kinetic_energy": "O 68%, Cr 32%"}, {"frequency_cm-1": 436, "symmetry": "Ag", "relative_intensity": null, "raman_active": true, "kinetic_energy": "O 62%, Cr 38%"}, {"frequency_cm-1": 489, "symmetry": "Ag", "relative_intensity": null, "raman_active": true, "kinetic_energy": "O 94%"}, {"frequency_cm-1": 494, "symmetry": "Ag", "relative_intensity": null, "raman_active": true, "kinetic_energy": "Cr 55%, O 45%"}, {"frequency_cm-1": 515, "symmetry": "Au", "relative_intensity": 11, "raman_active": false, "kinetic_energy": "O 85%, Cr 15%"}, {"frequency_cm-1": 554, "symmetry": "Au", "relative_intensity": 1, "raman_active": false, "kinetic_energy": "Cr 53%, O 47%"}, {"frequency_cm-1": 577, "symmetry": "Ag", "relative_intensity": null, "raman_active": true, "kinetic_energy": "Cr 63%, O 37%"}, {"frequency_cm-1": 709, "symmetry": "Au", "relative_intensity": 57, "raman_active": false, "kinetic_energy": "O 72%, Cr 28%", "motion": "stretches Cr–O"}, {"frequency_cm-1": 759, "symmetry": "Ag", "relative_intensity": null, "raman_active": true, "kinetic_energy": "O 77%, Cr 23%", "motion": "stretches Cr–O"}, {"frequency_cm-1": 759, "symmetry": "Au", "relative_intensity": 100, "raman_active": false, "kinetic_energy": "O 78%, Cr 22%", "motion": "stretches Cr–O"}, {"frequency_cm-1": 878, "symmetry": "Ag", "relative_intensity": null, "raman_active": true, "kinetic_energy": "O 79%, Cr 21%", "motion": "stretches Cr–O"}, {"frequency_cm-1": 896, "symmetry": "Ag", "relative_intensity": null, "raman_active": true, "kinetic_energy": "O 70%, Cr 30%", "motion": "stretches Cr–O"}, {"frequency_cm-1": 898, "symmetry": "Au", "relative_intensity": 33, "raman_active": false, "kinetic_energy": "O 69%, Cr 31%", "motion": "stretches Cr–O"}, {"frequency_cm-1": 916, "symmetry": "Ag", "relative_intensity": null, "raman_active": true, "kinetic_energy": "O 71%, Cr 29%", "motion": "stretches Cr–O"}, {"frequency_cm-1": 919, "symmetry": "Au", "relative_intensity": 13, "raman_active": false, "kinetic_energy": "O 80%, Cr 20%", "motion": "stretches Cr–O"}, {"frequency_cm-1": 929, "symmetry": "Ag", "relative_intensity": null, "raman_active": true, "kinetic_energy": "O 87%", "motion": "stretches Cr–O"}, {"frequency_cm-1": 934, "symmetry": "Au", "relative_intensity": 17, "raman_active": false, "kinetic_energy": "O 89%", "motion": "stretches Cr–O"}, {"frequency_cm-1": 941, "symmetry": "Au", "relative_intensity": 9, "raman_active": false, "kinetic_energy": "O 92%", "motion": "stretches Cr–O"}, {"frequency_cm-1": 951, "symmetry": "Ag", "relative_intensity": null, "raman_active": true, "kinetic_energy": "O 90%", "motion": "stretches Cr–O"}, {"frequency_cm-1": 966, "symmetry": "Au", "relative_intensity": 23, "raman_active": false, "kinetic_energy": "O 76%, Cr 24%", "motion": "stretches Cr–O"}, {"frequency_cm-1": 1046, "symmetry": "Au", "relative_intensity": 5, "raman_active": false, "kinetic_energy": "O 84%, Cr 16%", "motion": "stretches Cr–O"}, {"frequency_cm-1": 1053, "symmetry": "Ag", "relative_intensity": null, "raman_active": true, "kinetic_energy": "O 77%, Cr 23%", "motion": "stretches Cr–O"}, {"frequency_cm-1": 1059, "symmetry": "Au", "relative_intensity": 17, "raman_active": false, "kinetic_energy": "O 72%, Cr 28%", "motion": "stretches Cr–O"}, {"frequency_cm-1": 1067, "symmetry": "Au", "relative_intensity": 5, "raman_active": false, "kinetic_energy": "O 75%, Cr 25%", "motion": "stretches Cr–O"}, {"frequency_cm-1": 1068, "symmetry": "Ag", "relative_intensity": null, "raman_active": true, "kinetic_energy": "O 72%, Cr 28%", "motion": "stretches Cr–O"}, {"frequency_cm-1": 1069, "symmetry": "Ag", "relative_intensity": null, "raman_active": true, "kinetic_energy": "O 75%, Cr 25%", "motion": "stretches Cr–O"}, {"frequency_cm-1": 1079, "symmetry": "Ag", "relative_intensity": null, "raman_active": true, "kinetic_energy": "O 72%, Cr 28%", "motion": "stretches Cr–O"}, {"frequency_cm-1": 1088, "symmetry": "Au", "relative_intensity": 1, "raman_active": false, "kinetic_energy": "O 70%, Cr 30%", "motion": "stretches Cr–O"}]}, "ground_state": {"method": "r²SCAN+U", "program": "dft", "energy_above_hull_meV_per_atom": 38, "magnetic_order": "antiferromagnetic"}, "notes_on_the_results": {"notes": ["The Born charges, as means over directions and each element's atoms, are 3.91 for Cr and −1.49 for O. A line's dipole needn't follow from the mean Born charges, since their principal values run from 2.70 to 6.05 for Cr and from −6.66 to −0.18 for O.", "The lowest vibration at Γ, at 26i cm⁻¹, is too near zero to tell whether the crystal would distort."]}, "run_times": {"this_property": ["r²SCAN+U finite-difference Γ-point phonons with their ground state (58 atoms, 24 k-points, spin-polarised): 2.3 h on 16 vCPUs (AMD EPYC).", "r²SCAN+U single point with Berry-phase polarisation, 88 runs (58 atoms, 45 k-points, spin-polarised): 91 s to 3.5 min each on 16 vCPUs (AMD EPYC), summing to 3.4 h.", "HSE06 single point (58 atoms, 6 k-points, spin-polarised): 2.3 min on 16 vCPUs (AMD EPYC).", "HSE06 DFPT permittivity and Born charges with their ground state (58 atoms, 6 k-points, further k-points of its own for the field's response, spin-polarised): 24 min on 32 vCPUs (AMD EPYC).", "Together these used 104 vCPU-hours."]}}